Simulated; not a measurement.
{"material": "amorphous SiO₂/largely crystalline HfO₂ with an oxide layer of 75% Ta and 25% Zr", "family": "dipole layers between amorphous silica and largely crystalline hafnia", "design": {"dopant": "Zr", "codopant": "Ta", "share": 75}, "added_cations_1e14_per_cm2": {"Ta": 5.44, "Zr": 1.81}, "method": "Learned potentials made this structure. NEP89 quenched the two films, and PET-MAD relaxed them, and then, with every mass set to 25 u, melted the middle of the stack at 5000 K, held it at 3200 K for 4.5 ps, cooled it to 1400 K in 9 ps and then to 100 K, and relaxed it. r²SCAN at 500 eV (PAW, Γ point, dipole correction) then relaxed it for up to 12 steps, towards 0.12 eV/Å. Atoms tagged 0 stayed where the potentials put them, and those tagged 2 moved as one body. The undoped stacks' and crystalline oxides' values were calculated beforehand in the DFT code, with the same PAW files. A threshold shift is the vacuum step of a blank, which is the same stack with a layer of HfO₂, less this stack's.", "check_against_measurements": "This method missed its check: for six elements, differences between mean shifts were 0.32 V off, where 0.25 was allowed and predicting no change gives 0.44. That supports a large change's direction, and not its size. The other quantities are unchecked. No measured shift was compared for Zr.", "limits": "There is no silicon channel, gate metal or fixed charge, and the layer was put at the interface by hand. The potentials have no explicit long-range electrostatics. PET-MAD's energies favour large dipoles more than r²SCAN's do, so it probably exaggerates differences between layers. The slab's free faces can set its gap. The melt's height is fixed by an assumed volume for each oxide, which the added thickness mostly repeats.", "note": "This is one small glass. Its step scatters from glass to glass by 0.6 to 1.2 V, depending on the layer, so only the mean of many is a prediction. A state's shares are as the DFT code divides it among the atoms, and another division would give other shares.", "zero_of_the_shifts": "The blank only adds HfO₂ to HfO₂, which should shift nothing, yet its vacuum step lies 0.26 ± 0.05 V from that of the stack with no layer, for an unknown cause. So the zero of these shifts is unsure by about that much, and those from the blank were mostly more negative than the measured ones. This layer's mean shift is negative from the blank and positive from the stack with no layer, so the calculation doesn't show which way it moves a threshold.", "threshold_shift_of_all_cells_V": {"mean": -0.092, "standard_error": 0.071, "cells": 126, "mean_from_the_stack_with_no_layer": 0.18}, "r2SCAN": {"vacuum_step_hafnia_less_silica_eV": -1.563, "slab_gap_eV": 4.019, "highest_filled_state_shares": {"O": 0.96, "Si": 0.0, "Hf": 0.03, "Zr": 0.01, "Ta": 0.01}, "lowest_empty_state_shares": {"O": 0.36, "Si": 0.0, "Hf": 0.13, "Zr": 0.01, "Ta": 0.5}, "threshold_shift_V": -0.365, "largest_force_left_eV_per_angstrom": 0.093, "dopants": {"Ta": {"effective_coordination_number": 5.21, "oxygen_bond_angstrom": 1.953, "share_of_its_oxygens_on_Si": 0.15, "share_of_its_oxygens_on_Hf": 0.54}, "Zr": {"effective_coordination_number": 5.16, "oxygen_bond_angstrom": 2.068, "share_of_its_oxygens_on_Si": 0.09, "share_of_its_oxygens_on_Hf": 0.64}}, "Si_O_Si_bridges": 45, "oxygens_on_one_Si": 6, "O_O_bonds": 0}, "structure_from_the_learned_potentials": {"cell_angstrom": [10.5, 10.5, 30.0], "elements": "O O O O Si O O Si Si Si O O Si O O O O Si Si O O O O O Si Si O Si O O O O O Si Si Si O Si Si Si Si O O O O O O Si O O O O O O O O O O Si Si Si O O Si O O Si O O O Si O O O O O Hf O O Hf O O O O Hf O O O O O O O Hf O Hf O Hf O O Hf O O Hf Hf Hf Hf O Hf Hf O O Hf O O Hf O O O O O O Hf Hf O Hf O O O O O Hf Hf Hf O O Hf O Hf O O Hf O O O O O O O O Zr Ta O O Ta O Ta O O Zr O Ta O Ta O O Ta O O O O O", "tags": "101101000001100010010001011001010111111110001101100101011110111010010001211112222122122111112211122211121112211212122121211121121212222212211222111111111111111111111111111", "positions_angstrom": [[2.811, 7.182, 9.85], [8.428, 9.501, 7.582], [1.212, 2.369, 9.845], [3.296, 4.449, 14.51], [6.46, 1.243, 6.106], [7.372, 6.576, 11.745], [7.334, 5.438, 5.823], [0.918, 10.482, 6.62], [5.293, 10.36, 8.35], [8.407, 6.592, 6.281], [3.147, 2.494, 6.189], [8.016, 4.896, 13.662], [6.684, 7.932, 11.157], [2.041, 4.934, 6.159], [6.105, 4.55, 8.072], [6.341, 0.931, 7.698], [5.157, 10.375, 9.943], [0.314, 2.493, 8.432], [7.405, 8.448, 8.278], [1.889, 9.778, 10.182], [0.814, 1.424, 7.342], [8.409, 8.034, 5.45], [5.873, 8.886, 7.889], [4.546, 5.153, 10.309], [0.693, 5.272, 7.027], [5.2, 10.315, 11.566], [5.49, 1.353, 12.062], [3.574, 0.929, 6.234], [9.287, 2.164, 8.826], [5.293, 2.745, 9.83], [3.861, 0.274, 7.71], [3.744, 9.827, 12.116], [2.281, 0.068, 5.722], [0.508, 9.473, 9.388], [1.62, 6.723, 12.455], [8.535, 4.024, 14.925], [3.265, 6.486, 12.314], [1.226, 6.806, 9.718], [9.046, 1.34, 10.202], [6.943, 5.179, 12.516], [2.155, 9.763, 11.781], [7.872, 6.982, 7.773], [10.147, 10.115, 5.671], [5.003, 0.852, 5.436], [6.391, 9.287, 12.046], [0.107, 7.967, 9.763], [0.218, 3.897, 7.691], [6.292, 2.374, 11.061], [1.474, 0.687, 12.18], [9.927, 5.966, 6.256], [1.153, 6.205, 8.254], [5.181, 7.576, 10.692], [7.592, 0.254, 5.445], [1.501, 8.385, 12.452], [3.555, 4.084, 8.199], [7.485, 1.404, 10.52], [2.971, 7.054, 18.66], [6.84, 3.785, 11.647], [0.924, 2.071, 11.474], [6.264, 4.364, 6.441], [3.962, 6.566, 10.806], [9.797, 10.418, 9.909], [0.942, 6.033, 11.124], [4.898, 4.13, 9.113], [9.796, 2.006, 11.485], [6.743, 2.852, 5.991], [3.355, 4.049, 6.574], [1.286, 4.436, 16.227], [0.94, 9.397, 7.824], [4.732, 4.597, 5.885], [8.635, 9.6, 5.973], [7.547, 8.429, 9.883], [4.598, 9.619, 22.749], [7.825, 1.575, 18.225], [5.482, 6.199, 18.898], [5.515, 2.146, 19.77], [2.354, 2.938, 17.222], [7.367, 0.873, 24.509], [2.069, 9.617, 22.543], [0.827, 2.619, 24.131], [7.366, 7.875, 24.52], [10.04, 10.023, 15.681], [7.366, 4.368, 24.515], [4.923, 4.373, 24.557], [4.0, 0.918, 19.161], [4.923, 7.867, 24.56], [4.602, 2.621, 22.744], [8.501, 7.746, 20.949], [8.144, 0.839, 20.794], [8.536, 4.623, 20.945], [3.52, 4.608, 20.782], [8.241, 6.2, 18.964], [6.072, 2.62, 24.138], [9.845, 9.619, 22.752], [4.762, 4.087, 19.093], [9.697, 2.693, 19.766], [7.495, 2.809, 20.143], [4.925, 0.872, 24.56], [7.318, 6.128, 22.56], [6.07, 9.619, 24.141], [0.424, 1.848, 17.417], [3.363, 7.831, 20.932], [9.728, 0.896, 18.785], [0.822, 6.12, 24.134], [1.03, 2.698, 20.673], [1.726, 9.474, 20.497], [0.509, 0.594, 20.415], [3.484, 7.87, 23.029], [6.066, 6.12, 24.141], [5.043, 8.056, 14.476], [2.779, 0.834, 17.421], [8.731, 7.871, 23.042], [2.446, 2.588, 19.28], [7.316, 9.621, 22.556], [6.885, 6.123, 20.513], [4.601, 6.122, 22.741], [10.179, 4.373, 24.562], [3.166, 0.681, 20.952], [2.12, 7.873, 24.507], [5.591, 9.965, 19.339], [9.847, 6.123, 22.748], [2.238, 6.082, 20.349], [7.368, 9.497, 20.333], [0.53, 9.86, 17.953], [3.487, 4.371, 23.026], [1.489, 3.206, 12.482], [1.785, 2.041, 15.272], [2.073, 2.622, 22.543], [5.96, 7.945, 20.609], [2.12, 4.367, 24.5], [7.205, 5.925, 17.196], [3.489, 0.87, 23.026], [8.735, 4.372, 23.04], [10.18, 0.871, 24.56], [9.849, 2.623, 22.748], [0.825, 9.617, 24.133], [0.728, 7.696, 20.635], [8.737, 0.871, 23.038], [2.12, 0.868, 24.497], [4.5, 2.583, 17.493], [9.854, 6.126, 20.262], [2.071, 6.126, 22.547], [10.178, 7.868, 24.564], [7.322, 2.626, 22.554], [6.694, 3.933, 18.113], [0.717, 5.822, 18.855], [0.189, 7.405, 16.76], [8.661, 9.495, 18.717], [0.726, 4.647, 20.971], [1.844, 6.205, 17.103], [4.543, 8.12, 19.214], [4.889, 8.376, 17.32], [3.154, 4.693, 17.927], [4.407, 6.019, 14.63], [2.637, 9.724, 15.447], [9.496, 8.744, 16.991], [7.894, 7.8, 16.684], [5.505, 5.511, 13.134], [6.462, 2.111, 16.875], [6.115, 4.319, 20.671], [4.487, 9.268, 15.742], [3.129, 9.508, 19.061], [1.374, 3.935, 14.264], [3.036, 6.925, 15.659], [5.547, 0.31, 16.006], [1.289, 0.373, 16.261], [1.102, 5.812, 13.683], [8.588, 5.02, 16.196], [5.606, 5.619, 15.958], [7.48, 2.832, 15.356], [10.012, 3.525, 14.478]]}, "structure_after_r2SCAN": {"cell_angstrom": [10.5, 10.5, 30.0], "elements": "O O O O Si O O Si Si Si O O Si O O O O Si Si O O O O O Si Si O Si O O O O O Si Si Si O Si Si Si Si O O O O O O Si O O O O O O O O O O Si Si Si O O Si O O Si O O O Si O O O O O Hf O O Hf O O O O Hf O O O O O O O Hf O Hf O Hf O O Hf O O Hf Hf Hf Hf O Hf Hf O O Hf O O Hf O O O O O O Hf Hf O Hf O O O O O Hf Hf Hf O O Hf O Hf O O Hf O O O O O O O O Zr Ta O O Ta O Ta O O Zr O Ta O Ta O O Ta O O O O O", "tags": "101101000001100010010001011001010111111110001101100101011110111010010001211112222122122111112211122211121112211212122121211121121212222212211222111111111111111111111111111", "positions_angstrom": [[2.864, 7.205, 9.804], [8.428, 9.501, 7.582], [1.233, 2.4, 9.822], [3.368, 4.637, 14.462], [6.46, 1.243, 6.106], [7.454, 6.621, 11.653], [7.334, 5.438, 5.823], [0.918, 10.482, 6.62], [5.293, 10.36, 8.35], [8.407, 6.592, 6.281], [3.147, 2.494, 6.189], [8.141, 4.984, 13.527], [6.731, 7.98, 11.13], [2.041, 4.934, 6.159], [6.105, 4.55, 8.072], [6.341, 0.931, 7.698], [5.172, 10.399, 9.941], [0.314, 2.493, 8.432], [7.405, 8.448, 8.278], [1.932, 9.826, 10.164], [0.814, 1.424, 7.342], [8.409, 8.034, 5.45], [5.873, 8.886, 7.889], [4.556, 5.166, 10.303], [0.693, 5.272, 7.027], [5.248, 10.358, 11.558], [5.537, 1.392, 12.061], [3.574, 0.929, 6.234], [9.287, 2.164, 8.826], [5.306, 2.752, 9.831], [3.861, 0.274, 7.71], [3.792, 9.881, 12.115], [2.281, 0.068, 5.722], [0.543, 9.494, 9.394], [1.673, 6.821, 12.439], [8.64, 4.151, 14.815], [3.326, 6.581, 12.296], [1.277, 6.829, 9.702], [9.078, 1.346, 10.208], [7.029, 5.227, 12.415], [2.205, 9.84, 11.762], [7.872, 6.982, 7.773], [10.147, 10.115, 5.671], [5.003, 0.852, 5.436], [6.439, 9.328, 12.022], [0.159, 7.988, 9.776], [0.218, 3.897, 7.691], [6.335, 2.397, 11.041], [1.54, 0.77, 12.16], [9.927, 5.966, 6.256], [1.153, 6.205, 8.254], [5.235, 7.6, 10.664], [7.592, 0.254, 5.445], [1.548, 8.472, 12.436], [3.555, 4.084, 8.199], [7.516, 1.406, 10.523], [3.099, 7.295, 18.463], [6.904, 3.817, 11.581], [0.961, 2.137, 11.449], [6.264, 4.364, 6.441], [4.009, 6.602, 10.775], [9.828, 10.426, 9.92], [1.024, 6.082, 11.124], [4.898, 4.13, 9.113], [9.836, 2.029, 11.48], [6.743, 2.852, 5.991], [3.355, 4.049, 6.574], [1.355, 4.628, 16.132], [0.94, 9.397, 7.824], [4.732, 4.597, 5.885], [8.635, 9.6, 5.973], [7.587, 8.495, 9.868], [4.748, 9.889, 22.551], [7.953, 1.779, 18.036], [5.62, 6.42, 18.718], [5.668, 2.378, 19.572], [2.484, 3.171, 17.085], [7.517, 1.143, 24.311], [2.219, 9.887, 22.345], [0.977, 2.889, 23.933], [7.516, 8.145, 24.323], [10.142, 10.265, 15.536], [7.516, 4.638, 24.317], [5.073, 4.643, 24.36], [4.138, 1.156, 18.983], [5.073, 8.137, 24.362], [4.752, 2.891, 22.546], [8.64, 8.014, 20.753], [8.298, 1.082, 20.587], [8.673, 4.899, 20.746], [3.662, 4.874, 20.601], [8.364, 6.466, 18.769], [6.222, 2.89, 23.94], [9.995, 9.889, 22.554], [4.897, 4.339, 18.922], [9.811, 2.954, 19.569], [7.632, 3.075, 19.927], [5.075, 1.142, 24.362], [7.468, 6.398, 22.362], [6.22, 9.889, 23.943], [0.535, 2.055, 17.259], [3.499, 8.092, 20.739], [9.847, 1.126, 18.631], [0.972, 6.39, 23.936], [1.122, 2.97, 20.506], [1.863, 9.728, 20.3], [0.646, 0.855, 20.246], [3.634, 8.14, 22.831], [6.216, 6.39, 23.943], [5.166, 8.208, 14.3], [2.893, 1.073, 17.276], [8.881, 8.141, 22.844], [2.541, 2.841, 19.13], [7.466, 9.891, 22.358], [7.015, 6.369, 20.332], [4.751, 6.392, 22.543], [10.329, 4.643, 24.364], [3.325, 0.928, 20.764], [2.27, 8.143, 24.309], [5.728, 10.209, 19.139], [9.997, 6.393, 22.55], [2.377, 6.336, 20.155], [7.491, 9.755, 20.146], [0.657, 10.066, 17.807], [3.637, 4.641, 22.828], [1.538, 3.316, 12.398], [1.915, 2.256, 15.129], [2.223, 2.892, 22.345], [6.093, 8.193, 20.416], [2.27, 4.637, 24.302], [7.329, 6.13, 17.025], [3.639, 1.14, 22.828], [8.885, 4.642, 22.843], [10.33, 1.141, 24.362], [9.999, 2.893, 22.55], [0.975, 9.887, 23.935], [0.876, 7.957, 20.445], [8.887, 1.141, 22.84], [2.27, 1.138, 24.299], [4.612, 2.819, 17.339], [9.983, 6.402, 20.061], [2.221, 6.396, 22.349], [10.328, 8.138, 24.367], [7.472, 2.896, 22.356], [6.842, 4.143, 17.961], [0.836, 6.095, 18.664], [0.326, 7.65, 16.554], [8.774, 9.717, 18.527], [0.865, 4.923, 20.778], [1.943, 6.421, 16.92], [4.677, 8.36, 19.021], [5.071, 8.562, 17.144], [3.27, 4.934, 17.777], [4.506, 6.189, 14.498], [2.73, 9.93, 15.318], [9.601, 8.958, 16.807], [8.031, 7.99, 16.453], [5.597, 5.575, 13.038], [6.547, 2.264, 16.726], [6.249, 4.565, 20.499], [4.575, 9.411, 15.564], [3.27, 9.751, 18.866], [1.452, 4.046, 14.185], [3.19, 7.192, 15.526], [5.612, 0.468, 15.845], [1.397, 0.577, 16.142], [1.147, 5.948, 13.678], [8.698, 5.181, 16.054], [5.716, 5.795, 15.818], [7.572, 2.975, 15.221], [10.106, 3.609, 14.406]]}, "run_times": ["melt and quench of 2 cells with the learned potential PET-MAD, 64 runs (171 atoms): 2,105 to 7,622 s each on 4 vCPUs (AMD EPYC, Intel Xeon).", "r²SCAN relaxation, 127 runs (171 atoms): 131 to 678 s each on 16 vCPUs (AMD EPYC, Intel Xeon).", "HSE06 single point, 4 runs (171 atoms): 549 to 724 s each on 16 vCPUs (AMD EPYC)."]}